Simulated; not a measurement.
{"title": "Ordered monolayers of R–PO(OH)₂ (R = 1H,1H,2H,2H-perfluorohexyl) on bare monoclinic WO₃(001)", "method": "Plane-wave PAW DFT in VASP 6.6.1, at 0 K with no vibrations. rev-vdW-DF2 relaxed the structures, and r²SCAN+rVV10, optB88-vdW and BEEF-vdW are single points on those. The three vdW-DFs use VASP's recommended PAW datasets at 500 eV, and r²SCAN+rVV10 harder ones at 600 eV. The single points have real-space projectors, a dipole correction and on a metal a finer mesh of k-points than the relaxations. Smearing is Gaussian, of 0.15 eV on a metal and otherwise 0.03, and energies are extrapolated to none. At each density, rigid molecules with extended chains were packed from random starts, the learned potential PET-MAD-S with D3 relaxed and varied the best of those, and DFT relaxed the lowest few. The free molecule is the lowest of up to four conformers, with its chain extended. A second search on the potential began from the lowest arrangements of the heads and their protons that it had found with ethyl tails.", "known_errors": "This kind of calculation missed our marks against measured monolayers, each of which was compared at its measured density, or else at the one with the lowest energy per molecule. For 33 layers the change of work function was off by 0.5 to 0.6 eV (69 to 87%, by the functional), mostly too negative, which is about as poor as guessing one value. Only 8 of those were measured from a clean face, and there rev-vdW-DF2 was off by 0.4 eV (56%). The tilts of 22 were off by 23° (109%), mostly too large. The thicknesses of 13 were off by 18%, and the densities of 18 by 19%, both mostly too small. The energies are unchecked. A second, harder search of 55 random layers found a packing over 0.1 eV lower for 3 of them, by up to 0.3 eV (16%). It moved their changes of work function, which depend strongly on the packing, by about 0.14 eV (12%) on average, and by up to 1.6 eV. Finer k-points moved 16 layers' energies by at most 0.02 eV (0.3% on average). The layer is a perfect crystal with at most three molecules in its cell, on a flat face. So small a cell can space the heads unevenly, which overstates a layer's crowding. A real layer has disordered chains, domains and pinholes, and may rebuild the face, as thiolates do on Cu, Ag and Au by binding adatoms. The search started from the stated form of the head, with acidic protons free to move, so another form may be lower. No barrier to forming the layer, or to its falling apart, was calculated. The energies leave out the entropy that a gas loses on binding, and any solvent, so they don't by themselves say which density forms. ", "face": {"name": "bare monoclinic WO₃(001)", "made": "The slab was cut from the bulk crystal, with 4 layers of octahedra, of which the lowest 2 are held. Half of the outer W keep their upright O. Its back is bare and relaxed. It keeps the lattice constants of r²SCAN+rVV10, and was relaxed again in each layer's own cell.", "caveat": "The crystal's relaxed lattice is up to 2.5% from the measured one (Acta Cryst. B 25, 1420), and the slab's W planes lie 3 to 4% further apart than in that relaxed crystal."}, "molecule": {"formula": "C₆H₆F₉O₃P", "smiles": "OP(=O)(O)CCC(F)(F)C(F)(F)C(F)(F)C(F)(F)F", "R": "1H,1H,2H,2H-perfluorohexyl"}, "equation": "R–PO(OH)₂ → RPO₃H* + H*", "notation": "* marks what is on the face, and a negative energy is downhill from the clean face and the gas. The H* is on one of the face's anions. A tilt is from the face's normal, and the thickness runs from the clean face's highest atom to each molecule's highest, both other than H, and is averaged over the cell's molecules. The change of work function is that of the vacuum level over the face, against that under the slab. It leaves out band bending.", "layers": [{"molecules_per_nm²": 3.69, "area_per_molecule_Å²": 27.1, "molecules_in_the_cell": 2, "k_points": "2×2", "energy_of_the_equation_per_molecule_eV": {"rev-vdW-DF2": -2.4, "r²SCAN+rVV10": -2.6, "optB88-vdW": -2.8, "BEEF-vdW": -1.91}, "energy_per_area_in_rev-vdW-DF2_eV_per_nm²": -8.8, "change_of_work_function_eV": {"rev-vdW-DF2": -0.31, "r²SCAN+rVV10": -0.31, "optB88-vdW": -0.31, "BEEF-vdW": -0.29}, "tilt_of_each_tail_degrees": [21, 19], "thickness_Å": 9.3, "gauche_bonds_within_the_cell's_tails": 0, "each_molecule's_bonds_to_the_face_Å": ["O–W 2.16", "O–W 2.15"], "packings_relaxed_with_the_potential": 446, "DFT's_other_packings_above_it_eV_per_molecule": [0.0, 0.01], "doubts": ["Some of these results are doubtful; see the notes after them."], "notes_on_the_results": {"doubts": ["Protons moved as it relaxed. In each cell the molecules have given none to the face, where by the equation they give 2. The values are of the relaxed structure."]}}, {"molecules_per_nm²": 1.84, "area_per_molecule_Å²": 54.2, "molecules_in_the_cell": 1, "k_points": "2×2", "energy_of_the_equation_per_molecule_eV": {"rev-vdW-DF2": -2.47, "r²SCAN+rVV10": -2.71, "optB88-vdW": -2.87, "BEEF-vdW": -1.95}, "energy_per_area_in_rev-vdW-DF2_eV_per_nm²": -4.6, "change_of_work_function_eV": {"rev-vdW-DF2": -0.48, "r²SCAN+rVV10": -0.49, "optB88-vdW": -0.48, "BEEF-vdW": -0.49}, "tilt_of_each_tail_degrees": [74], "thickness_Å": 5.0, "gauche_bonds_within_the_cell's_tails": 0, "each_molecule's_bonds_to_the_face_Å": ["O–W 2.14"], "packings_relaxed_with_the_potential": 239, "DFT's_other_packings_above_it_eV_per_molecule": [0.0, 0.04], "doubts": ["Some of these results are doubtful; see the notes after them."], "notes_on_the_results": {"doubts": ["Protons moved as it relaxed. In each cell the molecules have given none to the face, where by the equation they give 1. The values are of the relaxed structure."]}}], "between_the_densities": {"molecules_per_nm²_with_the_lowest_energy_per_molecule": {"rev-vdW-DF2": 1.84, "r²SCAN+rVV10": 1.84, "optB88-vdW": 1.84, "BEEF-vdW": 1.84}, "one_density_is_within_0.05_eV_of_the_lowest_in_every_method": true, "energy_of_each_added_molecule_eV": {"from 1.84 to 3.69 per nm²": {"rev-vdW-DF2": -2.3, "r²SCAN+rVV10": -2.5, "optB88-vdW": -2.7, "BEEF-vdW": -1.9}}, "note": "An added molecule's energy is a small difference between two layers, which magnifies their errors several times."}, "structure_of_one_layer": {"molecules_per_nm²": 3.69, "cell_Å": [[5.187, 5.208, 0.0], [-5.229, 5.208, 0.0], [0.0, 0.0, 48.0]], "atoms_Å": ["O -0.80 6.32 1.00 held", "O -1.10 1.44 1.01 held", "O 2.88 4.85 2.70 held", "O -2.56 7.49 2.78 held", "O -4.86 5.13 2.78 held", "W 4.05 6.33 2.66 held", "W -1.08 6.26 2.66 held", "O -2.29 4.81 2.75 held", "O 0.05 7.77 3.19 held", "W -3.74 3.76 3.41 held", "W 1.56 3.66 3.41 held", "O 0.37 5.11 3.17 held", "O 2.63 7.51 3.17 held", "O 0.11 2.53 3.24 held", "O 4.07 5.95 4.96 held", "O -1.42 6.23 4.98 held", "O 1.92 3.69 5.10 held", "O -3.69 4.07 5.10 held", "O 0.40 7.39 6.67 held", "O -2.21 2.54 6.73 held", "O 0.05 4.71 6.72 held", "W -1.01 6.20 6.66 held", "W -1.07 1.10 6.66 held", "O 0.46 2.13 6.73 held", "O 2.63 5.15 7.22 held", "W 1.60 3.62 7.29 held", "W -3.71 3.69 7.29 held", "O -0.02 9.96 7.22 held", "O -2.19 7.70 7.23 held", "O -2.53 5.11 7.28 held", "O -0.68 6.24 8.86 held", "O -0.98 1.37 8.87 held", "O 1.51 8.46 9.00", "O 1.21 3.57 9.01", "O 3.14 4.64 10.56", "O -2.56 7.24 10.66", "O -4.62 5.14 10.65", "W 4.22 6.16 10.60", "W -1.01 6.18 10.60", "O -2.03 4.61 10.65", "O 0.02 7.76 11.10", "W 1.60 8.77 11.15", "W 1.59 3.59 11.15", "O 0.58 5.16 11.09", "O 2.66 7.23 11.10", "O 0.08 2.50 11.19", "O 4.21 5.84 12.77", "O -1.23 6.10 12.79", "O 2.00 3.58 12.88", "O -3.55 3.88 12.89", "O 0.65 7.16 14.53", "O -1.97 2.50 14.56", "O 0.14 4.50 14.59", "W -0.87 6.06 14.53", "W 4.24 6.16 14.52", "O 0.68 1.92 14.57", "O 2.70 5.09 14.98", "W 1.75 3.46 15.03", "W 1.62 8.77 15.04", "O 0.06 9.76 14.97", "O -1.93 7.66 14.96", "O -2.48 5.08 15.03", "O 1.69 8.47 16.80", "O 1.51 3.44 16.81", "O 2.47 6.61 18.37", "P 3.84 5.94 17.99", "O 4.36 6.43 16.66", "O 3.60 4.39 18.09", "C 5.06 6.26 19.27", "C 4.47 6.73 20.60", "C 5.59 7.06 21.57", "F 6.38 5.95 21.80", "F 6.43 8.02 21.02", "C 5.07 7.61 22.93", "F 4.49 8.83 22.67", "F 4.10 6.76 23.39", "C 6.12 7.80 24.07", "F 6.67 6.58 24.38", "F 7.11 8.63 23.62", "C 5.57 8.40 25.40", "F 6.60 8.54 26.26", "F 5.00 9.60 25.20", "F 4.66 7.57 25.96", "H 2.79 4.02 17.60", "H 5.64 5.34 19.40", "H 5.74 7.02 18.86", "H 3.85 7.63 20.47", "H 3.84 5.95 21.07", "O -0.59 6.08 16.66", "P -1.04 5.59 18.02", "O -0.31 4.25 18.42", "O -2.58 5.31 18.17", "C -0.71 6.86 19.24", "C -0.45 6.36 20.66", "C -0.04 7.54 21.53", "F 1.13 8.11 21.05", "F -1.00 8.54 21.48", "C 0.19 7.15 23.02", "F -0.97 6.59 23.48", "F 1.18 6.20 23.03", "C 0.60 8.30 24.00", "F 1.80 8.80 23.60", "F -0.34 9.29 23.95", "C 0.75 7.88 25.50", "F 1.19 8.94 26.20", "F -0.44 7.49 26.01", "F 1.64 6.87 25.63", "H -2.94 4.51 17.66", "H 0.15 7.42 18.86", "H -1.57 7.54 19.22", "H -1.35 5.91 21.11", "H 0.36 5.62 20.69", "H 0.41 3.93 17.77", "H 2.16 7.35 17.73"]}, "run_times": ["rev-vdW-DF2 relaxation of a molecule in VASP, with the learned potential PET-MAD-S choosing the steps, 4 runs (25 atoms): 534 to 1,368 s each on 32 vCPUs (AMD EPYC, Intel Xeon).", "single points of a molecule in VASP, in rev-vdW-DF2, optB88-vdW, BEEF-vdW (25 atoms): 725 s on 32 vCPUs (AMD EPYC).", "single points of a molecule in VASP, in r²SCAN+rVV10 (25 atoms): 370 s on 32 vCPUs (AMD EPYC).", "search over packings with the learned potential PET-MAD-S and D3, 10 runs (90 to 114 atoms): 828 to 1,412 s each on 32 vCPUs (AMD EPYC, Intel Xeon).", "rev-vdW-DF2 relaxation in VASP, with the learned potential PET-MAD-S choosing the steps, 9 runs (64 to 114 atoms): 730 to 3,862 s each on 32 vCPUs (AMD EPYC).", "single points in VASP, in rev-vdW-DF2, optB88-vdW, BEEF-vdW, 3 runs (64 to 114 atoms): 462 to 771 s each on 32 vCPUs (AMD EPYC, Intel Xeon).", "single points in VASP, in r²SCAN+rVV10, 3 runs (64 to 114 atoms): 817 to 1,602 s each on 32 vCPUs (AMD EPYC, Intel Xeon).", "single points in VASP, in rev-vdW-DF2, with spin, 2 runs (89 to 114 atoms): 389 to 481 s each on 32 vCPUs (AMD EPYC, Intel Xeon).", "search over packings with the learned potential PET-MAD-S and D3, 10 runs (77 to 89 atoms): 427 to 869 s each on 16 vCPUs (AMD EPYC)."]}